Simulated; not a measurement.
{"formula": "Cs2SrEuBi2", "space_group": "P-4m2", "property": "refractive index and optical absorption", "method": {"name": "r²SCAN+rVV10 by independent particles, moved to HSE06's gap, without excitons, local fields, phonons or spin–orbit coupling", "program": "dft", "known_error": "In our test on PbTe, whose gap spin–orbit coupling nearly closes, this method falsely made it a solar cell of 28% efficiency."}, "notes": ["Spin–orbit coupling, which is left out, may change the gap and this spectrum.", "The onsets share the error of HSE06's gap. In our tests on three rock-salt chalcogenides of divalent europium, HSE06's gap was 1 to 1.5 eV narrower than the measured one, and we have no test on its other compounds.", "The remaining notes are on the crystal's structure and ground state.", "r²SCAN can make the volume of a compound of divalent Eu 5% too small.", "r²SCAN puts europium's filled 4f states too high, so the real gap may be much wider than r²SCAN's.", "The ground state's two gaps alone don't show whether spin–orbit coupling has inverted the bands.", "With spin–orbit coupling a gap in r²SCAN+rVV10 is usually too narrow, unless the bands are inverted, so it needn't be nearer the real one than the gap without.", "r²SCAN+rVV10 can choose the wrong magnetic order, or give one to a crystal that really has none."], "caution": "Some of these results are doubtful; see the notes after them.", "structure": {"cell": {"a": 5.688, "c": 8.94}, "sites": [["Cs", "2g", 0, 0.5, 0.3674], ["Sr", "1a", 0, 0, 0], ["Eu", "1b", 0.5, 0.5, 0], ["Bi", "2g", 0, 0.5, 0.8017]], "relaxed_in": "r²SCAN+rVV10", "starting_structure": "a calculated one from the Open Quantum Materials Database"}, "values": {"refractive_index_at_long_wavelengths": 2.44, "electronic_permittivity": 5.96, "refractive_index_at_589_nm": 2.81, "refractive_index_at_589_nm_by_polarisation": {"across c": 2.85, "along c": 2.73}, "birefringence_at_long_wavelengths": 0.014, "birefringence_at_589_nm": 0.114, "abbe_number": null, "onset_of_direct_absorption_at_1_per_μm_eV": 1.85, "onset_above_band_gap_eV": 0.5, "onset_of_direct_absorption_at_10_per_μm_eV": 2.96, "direct_absorption_at_589_nm_per_μm": 4.5, "efficiency_of_an_ideal_solar_cell_0.5_μm_thick_by_direct_absorption_percent": 23.7}, "ground_state": {"method": "r²SCAN+rVV10", "program": "dft", "energy_above_hull_meV_per_atom": 1, "magnetic_order": "antiferromagnetic"}, "notes_on_the_results": {"notes": ["Spin–orbit coupling takes much of r²SCAN+rVV10's gap, so this spectrum, which lacks it, may be far from the real one.", "Every transition is moved up by 1.01 eV, which makes the least direct gap 1.35 eV, as in HSE06. That is also its band gap.", "The transition across r²SCAN+rVV10's least direct gap is weak: its Kane energy 2|p|²/m is 0.01 eV, as a mean over polarisations (0.02 across c and 0.00 along c). That is summed over the 6 transitions within about 0.03 eV of the lowest. The first transition at that point whose mean Kane energy is 1 eV or more lies 1.46 eV higher.", "Direct absorption that is under 1 per μm, but can still matter in a thick piece, begins at the least direct gap of 1.35 eV.", "The polarisations' onsets lie close together: their spread, from where one reaches 1 per μm to where all do, is 0.03 eV.", "Up to 8 eV, the mean ε₂, smoothed by 0.1 eV, has peaks of 1.4 at 2.2 eV, 10 at 4.1 eV, 11 at 4.7 eV and 2.7 at 6.9 eV.", "Light of 589 nm lies above the direct gap, so the index there is the real part of a complex one, which we haven't tested and which can change fast with the wavelength. The mean index rises by 0.0153 from 656 to 486 nm, for an Abbe number of 118.4, which doesn't count, since the crystal absorbs at or near those wavelengths.", "Sunlight (AM1.5G) offers 34.7 mA/cm² above the band gap of 1.35 eV, of which a film 500 nm thick on a mirror, with no reflection at its front, absorbs 24.7. With only the radiative loss of a perfect absorber with that gap, a film's efficiency would be 23.7%. That is as uncertain as the absorption near the edge.", "The shift exceeds the gap that it corrects, so the strength of the absorption near the edge is uncertain. Where that absorption is strong, the index is uncertain too, even at long wavelengths. In a magnet one shift for all transitions is crude, and those within an ion's own shell, which colour many such crystals, are missing. With Bi, spin–orbit coupling could lower the edge by anything from almost nothing to about 1.2 eV, and no value from this spectrum is corrected for that. If p, d or f levels of Bi form a band edge, spin–orbit coupling mixes them, which can brighten a weak or forbidden transition, though not one that parity forbids. r²SCAN+rVV10 misplaces the f levels of Eu, so the transitions from or to them are unreliable."]}, "run_times": {"this_property": ["HSE06 single point with band energies (12 atoms, 3×3×3 k-mesh, bands at 5 k-points, spin-polarised): 72 s on 16 vCPUs (Intel Xeon).", "r²SCAN+rVV10 single point with independent-particle optics (12 atoms, 96 k-points, 48-point k-mesh for the optics, 203 bands, k·p interpolation between the k-points, spin-polarised): 2.3 min on 16 vCPUs (Intel Xeon).", "r²SCAN+rVV10 single point with independent-particle optics (12 atoms, 96 k-points, 1 k-point for the optics, 52 empty bands, spin-polarised): 59 s on 16 vCPUs (Intel Xeon).", "Together these used 72 vCPU-minutes."]}}